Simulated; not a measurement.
{"formula": "BaSc2O4", "space_group": "Cmcm", "property": "band gap under pressure", "method": {"name": "r²SCAN, from cells of slightly less and more volume with the shape and atoms relaxed, at 0 K", "program": "dft", "known_error": "In our tests of r²SCAN on nine mostly stiff crystals without moments, the gap's dE/d ln V was on average 1.0 eV from the measured one and its dE/dP 7 meV per GPa, though a soft crystal's error per GPa can be many times that."}, "notes": ["The remaining notes are on the crystal's structure and ground state.", "The gap in r²SCAN is typically 20 to 30% too narrow, by our tests."], "caution": "Some of these results are doubtful; see the notes after them.", "values": {"gap_slope_with_pressure_meV_per_GPa": -5.0, "gap_slope_with_log_volume_eV": 0.72, "least_direct_gap_slope_with_log_volume_eV": 0.58, "hydrostatic_bulk_modulus_GPa": 144}, "structure": {"cell": {"a": 3.25, "b": 10.64, "c": 10.92}, "sites": [["Ba", "4c", 0, 0.1104, 0.25], ["Sc", "8f", 0, 0.3629, 0.0691], ["O", "4a", 0, 0, 0], ["O", "4c", 0, 0.419, 0.25], ["O", "8f", 0, 0.2593, 0.5976]], "relaxed_in": "r²SCAN", "starting_structure": "a calculated one from the Alexandria database"}, "ground_state": {"method": "r²SCAN", "program": "dft", "energy_above_hull_meV_per_atom": 88, "band_gap_eV": 3.1, "magnetic_order": "none"}, "notes_on_the_results": {"notes": ["With 2% less and more volume (steps of 0.02 in ln V), and the shape and atoms relaxed, the pressure changes by +3.01 and −2.75 GPa, which is a bulk modulus of 144 GPa. Each 1% of volume changes a by 0.35%, b by 0.37% and c by 0.29%.", "The r²SCAN gap changes by −15 meV when squeezed and by +14 meV when stretched, so dE/d ln V is 0.72 eV and dE/dP is −5.0 meV per GPa.", "The least direct gap changes by −12 meV when squeezed and by +11 meV when stretched, so its dE/d ln V is 0.58 eV and its dE/dP is −4.0 meV per GPa.", "A slope of under 1 eV in the volume is within the method's error, so even its sign is unsure.", "The remaining notes are on the crystal's structure and ground state.", "The crystal lies 88 meV per atom above another structure of this formula, a measured one (COD 1001251) in space group C2/c."]}, "run_times": {"this_property": ["r²SCAN relaxation in a fixed cell, 6 runs (14 atoms, 192 k-points): from 9 s (1 step) to 16 s (4 steps) on 16 vCPUs (AMD EPYC), summing to 73 s.", "r²SCAN single point with band energies, 3 runs (14 atoms, 80 k-points, bands at 30 k-points): 13 to 15 s each on 4 vCPUs (AMD EPYC), summing to 42 s.", "Together these used 22 vCPU-minutes."]}}